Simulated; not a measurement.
{"formula": "Sc3N2S", "space_group": "P6_3/mmc", "property": "band gap", "method": {"name": "HSE06, without phonons or spin–orbit coupling", "program": "dft", "known_error": "In our tests HSE06 closed several narrow gaps, of up to 0.3 eV, and an optical one of 0.75 eV. A zero can also be false where the real crystal has a lower symmetry."}, "notes": ["The calculation keeps the crystal's symmetry, so it could miss a gap that needs orbitals or charges to order, or atoms to pair."], "values": {"band_gap_eV": 0.0}, "structure": {"cell": {"a": 3.302, "c": 16.915}, "sites": [["Sc", "2a", 0, 0, 0], ["Sc", "4f", "1/3", "2/3", 0.1447], ["N", "4f", "1/3", "2/3", 0.5784], ["S", "2b", 0, 0, 0.25]], "relaxed_in": "r²SCAN", "starting_structure": "a calculated one from the Open Quantum Materials Database"}, "ground_state": {"method": "r²SCAN", "program": "dft", "energy_above_hull_meV_per_atom": 21, "band_gap_eV": 0.0, "magnetic_order": "none"}, "run_times": {"this_property": ["HSE06 single point with band energies (12 atoms, 128 k-points, bands at 6 k-points): 22 s on 16 vCPUs (AMD EPYC)."]}}